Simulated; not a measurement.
{"formula": "PrScSi", "space_group": "I4/mmm", "property": "relaxed structure and formation energy", "method": {"name": "r²SCAN", "program": "our DFT code", "known_error": "On compounds of trivalent lanthanides with 4f in the core in our tests, it missed measured volumes by 1.5% and five formation enthalpies by 0.1 eV per atom on average. Its competing phases and elements may have used one too. Put on one zero, their energies agreed within 0.13 meV per atom in nine of ten, but about one magnetic run in fifty ended in another state."}, "notes": ["A learned potential took the relaxation's first steps, and DFT finished it. No distortion of lower symmetry was looked for, except any that an order of spins or orbitals brings, so the crystal may be unstable against one.", "The hull is built from a list of measured and predicted phases of these elements, in the same method. Most of those were relaxed by a learned potential and then loosely by DFT, which in a few left the potential's cell as it was.", "The states at the Fermi level are averaged over about 0.1 eV.", "Our list of phases has no other structure of this formula, so none was compared.", "Pr is calculated as trivalent, with its 4f electrons held in the core, so their moment and levels are left out. Its PAW file is pslibrary's, regenerated with an added f projector that was set by agreement with VASP.", "Holding 4f in the core leaves false steps in formation energy from one lanthanide to the next. The energy above the hull mostly cancels these steps. A frozen 4f shell overstates the lanthanides' contraction. In our r²SCAN tests against measured cells, insulators' volumes were typically 2% too large with Pr or Nd and 1 to 2% too small with Dy to Tm, against 0.5% too large with Y, La or Lu.", "r²SCAN can give a metal moments that are too large, or that the real one lacks, and can choose the wrong order."], "caution": "Some of these results are doubtful; see the notes after them.", "values": {"formation_energy_eV_per_atom": -0.699, "energy_above_hull_meV_per_atom": 0, "band_gap_eV": 0.0, "states_at_fermi_level_per_eV_per_atom": 0.51, "unenhanced_sommerfeld_coefficient_mJ_per_K2_per_mol_of_atoms": 1.2, "density_g_per_cm3": 4.75, "volume_Å3_per_atom": 24.92, "magnetic_order_without_4f_moments": "ferromagnetic", "kind_of_order_is_decided_in_this_method": true, "net_moment_without_4f_moments_μB_per_formula_unit": 1.0, "dimensions_of_bonding": 3, "is_polar": false, "nearest_neighbours_Å": {"Sc–Si": 2.89, "Pr–Si": 3.19}, "neighbours": {"Pr": "5 Si (4 at 3.19 and 1 at 3.26 Å), 4 Sc at 3.57 Å and 4 Pr at 3.84 Å", "Sc": "4 Si at 2.89 Å, 4 Sc at 3.05 Å and 4 Pr at 3.57 Å", "Si": "4 Sc at 2.89 Å and 5 Pr (4 at 3.19 and 1 at 3.26 Å)"}, "shortest_distances_of_other_pairs_Å": {"Si–Si": 3.84}, "lowest_mixture_of_other_formulas": [{"formula": "Pr2ScSi2", "space_group": "P4/mbm", "share_of_atoms": 0.476, "formation_energy_eV_per_atom": -0.755, "structure_is_from": "the Materials Project"}, {"formula": "Sc5Si3", "space_group": "P6_3/mcm", "share_of_atoms": 0.381, "formation_energy_eV_per_atom": -0.81, "structure_is_from": "the Materials Project"}, {"formula": "Pr", "share_of_atoms": 0.143}], "energy_above_that_mixture_meV_per_atom": -31}, "structure": {"cell": {"a": 4.317, "c": 16.047}, "sites": [["Pr", "4e", 0, 0, 0.1773], ["Sc", "4c", 0, 0.5, 0], ["Si", "4e", 0, 0, 0.3803]], "relaxed_in": "r²SCAN", "before_relaxation": {"source": "a calculated one from the Materials Project", "space_group": "I4/mmm", "cell": {"a": 4.311, "c": 16.024}, "sites": [["Pr", "4e", 0, 0, 0.1764], ["Sc", "4c", 0, 0.5, 0], ["Si", "4e", 0, 0, 0.3798]]}}, "notes_on_the_results": {"notes": ["Its only moments lie outside the 4f shells of Pr. The real crystal's order would be set by the 4f moments, which are left out.", "The formation energy is relative to double hcp Pr, hcp Sc (ferromagnetic in r²SCAN, unlike the real metal; the moments lower it by about 40 meV per atom) and diamond Si.", "The relaxed crystal is itself among the listed phases, one from the Materials Project, and the Materials Project or the COD lists a sample in its space group."]}, "run_times": {"relaxation_and_ground_state": ["Our DFT code, r²SCAN single point, 12 runs: from 4 s (6 atoms, 64 k-points, spin-polarised) to 40 s (6 atoms, 400 k-points, spin-polarised, light settings) on 4 vCPUs, summing to 4.0 min.", "Our DFT code, r²SCAN single point, 4 runs (12 atoms, spin-polarised): from 13 s (200 k-points, light settings) to 27 s (288 k-points, light settings) on 16 vCPUs (AMD EPYC), summing to 72 s.", "Our DFT code, r²SCAN relaxation (6 atoms, 243 k-points, spin-polarised, 5 steps): 15 s on 4 vCPUs (Intel Xeon Platinum 8488C).", "Our DFT code, r²SCAN relaxation (12 atoms, 144 k-points, spin-polarised, 4 steps): 16 s on 16 vCPUs (AMD EPYC).", "Our DFT code, r²SCAN single point with band energies (6 atoms, 576 k-points, bands at 157 k-points, spin-polarised): 59 s on 4 vCPUs (AMD EPYC 7R32).", "Together these used 44 vCPU-minutes."]}}